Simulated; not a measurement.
{"formula": "SrTiO3", "space_group": "Pm-3m", "property": "a dopant's or impurity's charge states, levels and formation energy", "of": {"defect": "In on Ti's site"}, "series": ["Guests on Ti's site in SrTiO3 (Pm-3m)", "In on Ti's site in different crystals"], "results": {"r²SCAN": {"method": {"name": "r²SCAN supercell at one k-point, searched from several starting structures in PBEsol, corrected for its size, and set against HSE06's band edges, with the energies of the states that are stable or nearly so from a larger supercell of 130 atoms", "program": "VASP 6.6.1 for the supercells and the alignment of the band edges, and our DFT code for the host's permittivities, gap in HSE06 and competing phases, with our own scripts for the search, the relaxations and the size correction", "known_error": "As it's run here, 23 levels of single acceptors were 0.20 eV from measured ones on average, or 48% of their mean depth, and mostly too deep. It gave no value for 1 more, which may be the harder ones. The tests of the method as it's run here weren't blind: the calculation, and our rules for which values count, were refined after results on those cases had been seen, though nothing was fitted to them. With earlier builds and no larger supercell, a blind test missed our pass mark on 15 acceptors, whose depths were 0.20 eV from measured ones on average (75% of the mean depth), and mostly too large. Formation energies were checked only for 8 interstitial 3d metals in Si, and were 0.43 eV (16%) from measured ones on average, and mostly too low.", "formation_energies": "They are VASP's, all lowered by 0.01 eV, which is our DFT code's difference from it on single points at a charge of −1, each with its own elements. That is because VASP's PAW files here are lighter."}, "values": {"host_band_gap_in_HSE06_eV": 3.33, "stable_charges": [1, -1], "transition_levels": [{"charges": "+1/-1", "rests_on": "a bond between the host's own O atoms, which the guest hardly binds or doesn't bind, in the structure that was found", "above_valence_band_eV": 0.4, "below_conduction_band_eV": 2.94}], "formation_energy_with_fermi_level_at_valence_band_top_eV": {"+1": 1.35, "-1": 2.14}, "formation_energy_with_fermi_level_in_mid_gap_eV": 0.48, "growth_for_these_energies": {"favours_the_defect": "most", "chemical_potentials_from_elements_at_0_K_eV": {"In": -3.1, "Ti": -8.87}, "in_equilibrium_with": ["O₂ gas at 1000 K and 1 bar", "solid SrIn₂O₄ from the Materials Project", "solid Sr₄Ti₃O₁₀ from the Materials Project"]}, "further_charges_may_be_stable": true}, "bader_charges": {"method": "Bader's partition of r²SCAN's density in our DFT code, on VASP's structures and spins, in units of e. They are usually much smaller than formal charges.", "by_the_cell's_charge": {"+1": {"guest": 1.97, "atom_that_it_replaces": 2.34, "nearest_neighbours": [{"element": "O", "count": 5, "mean_charge": -1.31, "in_the_perfect_crystal": -1.32}]}, "−1": {"guest": 2.0, "atom_that_it_replaces": 2.34, "nearest_neighbours": [{"element": "O", "count": 6, "mean_charge": -1.33, "in_the_perfect_crystal": -1.32}]}}}, "second_code": {"method": "Our DFT code repeated the stable states in r²SCAN as single points on VASP's structures and spins, with its own PAW files and its own energies of the elements. It then searched each for a lower electronic state, with the spin free and the atoms held. The structures, the band edges, any change in a larger supercell and any hydrogen-like estimate are taken from the first calculation, so those aren't checked.", "levels_above_valence_band": {"(+1/−1)": {"VASP_eV": 0.4, "dft_eV": 0.44, "difference_as_percent_of_the_gap": 1.2}}, "formation_energy_from_the_elements_in_mid_gap": {"VASP_eV": 6.26, "dft_eV": 6.26, "difference_as_percent": -0.1}, "search_by_charge": {"+1": "It found no state more than 0.05 eV lower.", "−1": "It found no state more than 0.05 eV lower."}}}, "HSE06": {"method": {"name": "HSE06 supercell at one k-point, with the atoms relaxed from where r²SCAN left them after a search in PBEsol, and corrected for its size, with r²SCAN's changes of energy in a larger supercell of 130 atoms", "program": "Our DFT code, after the semilocal runs in VASP 6.6.1, with our own scripts for the search, the relaxations and the size correction", "known_error": "As it's run here, 22 levels of single acceptors were 0.12 eV from measured ones on average, or 29% of their mean depth. It gave no value for 2 more, which may be the harder ones. The tests of the method as it's run here weren't blind: the calculation, and our rules for which values count, were refined after results on those cases had been seen, though nothing was fitted to them."}, "values": {"host_band_gap_eV": 3.33, "stable_charges": [1, -1], "transition_levels": [{"charges": "+1/-1", "rests_on": "a bond between the host's own O atoms, which the guest hardly binds or doesn't bind, in the structure that was found", "above_valence_band_eV": 0.52, "below_conduction_band_eV": 2.81}], "further_charges_may_be_stable": true}}, "DD-RSH-CAM": {"method": {"name": "DD-RSH-CAM supercell at one k-point, with the atoms relaxed from where r²SCAN left them after a search in PBEsol, and corrected for its size, with r²SCAN's changes of energy in a larger supercell of 130 atoms", "program": "Our DFT code, after the semilocal runs in VASP 6.6.1, with our own scripts for the search, the relaxations and the size correction", "known_error": "As it's run here, 20 levels of single acceptors were 0.53 eV from measured ones on average, or 122% of their mean depth, and mostly too deep. We count that as a miss. It gave no value for 4 more, which may be the harder ones. The tests of the method as it's run here weren't blind: the calculation, and our rules for which values count, were refined after results on those cases had been seen, though nothing was fitted to them."}, "values": {"host_band_gap_eV": 4.27, "stable_charges": [1, -1], "transition_levels": [{"charges": "+1/-1", "rests_on": "a bond between the host's own O atoms, which the guest hardly binds or doesn't bind, in the structure that was found", "above_valence_band_eV": 1.03, "below_conduction_band_eV": 3.24}], "further_charges_may_be_stable": true}}}, "formation_energy_from_the_elements_in_mid_gap": {"about": "The guest comes from its element at 0 K, and any atom that it replaces returns to its own, so no compound limits their chemical potentials. The Fermi level is in the middle of HSE06's gap, and each method has its own lowest charge there. The elements have r²SCAN's structures and magnetic orders in each method, but for weak moments and moves worth under 0.05 eV, and any change that r²SCAN found in a larger supercell is added in each. Unless it's noted otherwise, the r²SCAN and rev-vdW-DF2 values are VASP's, shifted by our DFT code's difference from it on single points in r²SCAN. The HSE06 value comes from the same code and supercells as its levels, with no dispersion forces. The rev-vdW-DF2 value comes from single points in VASP on r²SCAN's structures and spins, at each charge within 0.5 eV of the lowest in r²SCAN. HSE06's and rev-vdW-DF2's formation energies haven't been checked against measurements. HSE06's value rests on elemental Ti, and a hybrid is poorly suited to a metal with partly filled d bands.", "r²SCAN": {"program": "VASP, shifted towards our DFT code", "charge": -1, "energy_eV": 6.26}, "HSE06": {"program": "our DFT code", "charge": -1, "energy_eV": 6.4, "by_charge_with_fermi_level_at_valence_band_top_eV": {"+1": 7.03, "−1": 8.06}}, "rev-vdW-DF2": {"program": "VASP, shifted towards our DFT code", "charge": -1, "energy_eV": 6.3}, "agreement": {"on_the_sign": "they agree", "spread_eV": 0.14, "spread_as_percent_of_the_mean_size": 2}}, "explaining_quantities": {"about": "These are for the first supercell, and the charges that came out stable, except those whose energy is only an estimate. Each functional relaxes from the last one's structure, and stops once it's predicted to gain under 8 meV more (16 in r²SCAN, after its first step), so distances may be a few hundredths of an Å off its own minimum, or still the last one's. One k-point can split bonds that should be equal, by as much as 6% for a soft centre in a narrow gap, and so a splitting of that size doesn't show a real distortion. A guest's move off its site may be false too. Orbitals are Kohn–Sham ones at the supercell's one k-point, which misses the band edges, and count from that functional's own valence-band top with no correction for the cell's charge, so they aren't transition levels. The nearest atoms needn't all be bonded.", "host_band_edges_on_r²SCAN's_structure_with_the_mean_potentials_aligned": {"r²SCAN": {"valence_band_top_eV": 0.0, "conduction_band_bottom_eV": 2.24}, "HSE06": {"valence_band_top_eV": -0.7, "conduction_band_bottom_eV": 2.63}}, "r²SCAN": {"moments_and_shares": "within VASP's atomic spheres", "nearest_atoms_of_the_replaced_atom_Å": {"O": [1.95, 1.95, 1.95, 1.95, 1.95, 1.95]}, "by_charge": {"+1": {"nearest_atoms_Å": {"O": [2.07, 2.07, 2.08, 2.57]}, "guest_off_its_site_Å": 0.04, "largest_move_of_a_host_atom_Å": 1.08, "the_cell's_moment_μB": 0, "highest_filled_orbital": {"eV": -0.29, "percent_on_the_guest": 0}, "lowest_empty_orbital": {"eV": 2.59, "percent_on_the_guest": 6}}, "-1": {"nearest_atoms_Å": {"O": [2.08, 2.08, 2.09, 2.09, 2.09, 2.09]}, "guest_off_its_site_Å": 0.0, "largest_move_of_a_host_atom_Å": 0.3, "the_cell's_moment_μB": 0, "highest_filled_orbital": {"eV": -0.37, "percent_on_the_guest": 0}, "lowest_empty_orbital": {"eV": 2.75, "percent_on_the_guest": 0}}}}, "HSE06": {"moments_and_shares": "Hirshfeld's and Voronoi's, in our DFT code", "nearest_atoms_of_the_replaced_atom_Å": {"O": [1.95, 1.95, 1.95, 1.95, 1.95, 1.95]}, "by_charge": {"+1": {"nearest_atoms_Å": {"O": [2.06, 2.07, 2.08, 2.66]}, "guest_off_its_site_Å": 0.04, "largest_move_of_a_host_atom_Å": 1.13, "the_cell's_moment_μB": 0, "highest_filled_orbital": {"eV": -0.3, "percent_on_the_guest": 0}, "lowest_empty_orbital": {"eV": 3.89, "percent_on_the_guest": 0}}, "-1": {"nearest_atoms_Å": {"O": [2.08, 2.08, 2.08, 2.08, 2.09, 2.09]}, "guest_off_its_site_Å": 0.0, "largest_move_of_a_host_atom_Å": 0.27, "the_cell's_moment_μB": 0, "highest_filled_orbital": {"eV": -0.38, "percent_on_the_guest": 0}, "lowest_empty_orbital": {"eV": 3.89, "percent_on_the_guest": 0}}}}, "DD-RSH-CAM": {"moments_and_shares": "Hirshfeld's and Voronoi's, in our DFT code", "nearest_atoms_of_the_replaced_atom_Å": {"O": [1.95, 1.95, 1.95, 1.95, 1.95, 1.95]}, "by_charge": {"+1": {"nearest_atoms_Å": {"O": [2.06, 2.07, 2.09, 2.7]}, "guest_off_its_site_Å": 0.05, "the_cell's_moment_μB": 0, "highest_filled_orbital": {"eV": -0.3, "percent_on_the_guest": 0}, "lowest_empty_orbital": {"eV": 4.84, "percent_on_the_guest": 0}}, "-1": {"nearest_atoms_Å": {"O": [2.09, 2.09, 2.09, 2.09, 2.09, 2.09]}, "guest_off_its_site_Å": 0.0, "largest_move_of_a_host_atom_Å": 0.25, "the_cell's_moment_μB": 0, "highest_filled_orbital": {"eV": -0.37, "percent_on_the_guest": 0}, "lowest_empty_orbital": {"eV": 4.85, "percent_on_the_guest": 0}}}}}, "structure": {"host": {"relaxed_in": "r²SCAN", "relaxed_by": "our DFT code", "cell": {"a": 3.907}, "sites": [["Sr", "1a", 0, 0, 0], ["Ti", "1b", 0.5, 0.5, 0.5], ["O", "3c", 0, 0.5, 0.5]], "starting_structure": "a measured one from the Crystallography Open Database"}, "defect_in_r²SCAN": {"supercell_vectors_Å": [[3.907, 7.813, 3.907], [3.907, 3.907, -7.813], [-3.907, 7.813, -3.907]], "the_16_nearest_atoms_from_the_guest_by_charge_Å": {"+1": [["O", 0.12, -2.04, -0.16], ["O", -0.21, 2.03, -0.11], ["O", 2.05, 0.16, 0.22], ["O", -0.24, -0.07, 2.06], ["O", -2.05, -0.13, -0.32], ["O", 0.95, -0.02, -2.39], ["Sr", 1.94, -1.96, 1.93], ["Sr", -2.02, -1.94, 1.96], ["Sr", -1.98, 1.95, 2.0], ["Sr", 1.95, 1.97, 2.01], ["Sr", 2.06, 2.09, -1.89], ["Sr", -2.04, -2.06, -1.98], ["Sr", 2.07, -2.12, -1.89], ["Sr", -2.08, 2.06, -1.94], ["Ti", 3.9, 0.0, 0.04], ["Ti", -3.91, 0.0, -0.04]], "-1": [["O", 0.2, 0.16, -2.07], ["O", -0.2, -0.16, 2.07], ["O", 0.21, -2.07, -0.15], ["O", -0.21, 2.07, 0.16], ["O", -2.07, -0.21, -0.18], ["O", 2.07, 0.21, 0.18], ["Sr", -1.96, 1.96, -1.95], ["Sr", 1.97, -1.96, 1.95], ["Sr", -1.97, -1.98, 1.95], ["Sr", 1.98, 1.98, -1.95], ["Sr", -1.98, 1.96, 1.98], ["Sr", 1.98, -1.96, -1.98], ["Sr", -1.95, -1.98, -1.99], ["Sr", 1.96, 1.98, 1.99], ["Ti", 0.0, 0.0, 3.91], ["Ti", -3.91, 0.0, -0.01]]}}}, "notes": {"on all the methods": ["The perfect crystal gains by a distortion that a defect or a carrier set off in another calculation, so it is probably unstable at 0 K. These numbers count from the undistorted form, and a state whose cell has taken up that distortion comes out too low.", "Charges from +1 to −1 were calculated, in a supercell of 60 atoms whose images lie 9.6 Å apart. There, at one mean-value k-point, away from Γ, VASP relaxed 20 defect structures with PBEsol, and then, with r²SCAN, the best at each charge that the defect held. A relaxation stops, often at its first step in the second functional, once it is predicted to gain under 4 meV more in the first or 8 meV in the second (16 after its first step), and that gain is counted. One that runs out of steps may have up to 50 meV left. The size correction (after Kumagai and Oba) uses a static permittivity taken as over 200. In our DFT code's perturbation theory with r²SCAN a polar vibration is imaginary, at 91i cm⁻¹, so the crystal has no static permittivity of its own, and that vibration is taken as real and very soft. Of the structures in PBEsol, 4 began from random distortions, at a charge of −1. Where PBEsol left other forms near the best there, the lowest few were relaxed in r²SCAN too. Last, at +1, five in PBEsol began with two of the host's O atoms joined, which led to a lower state at a charge of +1. That stage, with its finds carried to nearby charges, lowered the first supercell's own state by 1.03 eV at +1. Since the first supercell's size can decide between close structures, one more of them, at a charge of −1, was relaxed in r²SCAN in a larger one too. No clearly lower state came of that.", "The search didn't go past a charge of +1, at which two O are bonded to each other. Such a state can often take a further hole, so a higher charge may be stable.", "This In has no valence electron left to give once the defect's charge is −1, so at +1 the further holes are on the host's atoms.", "Only the nearest neighbours are listed, so longer bonds may be left out.", "Every value leaves out spin–orbit coupling, which in r²SCAN narrows the host's gap by 0.02 eV (1%).", "The host was relaxed with its symmetry kept. On a coarser k-mesh that both codes took, VASP's gap with the supercell's PAW files differs from our DFT code's in HSE06 by −0.077 eV (−2.3%), and in DD-RSH-CAM by −0.089 eV (−2.1%). The conduction-band bottom is set by our DFT code's gap, so depths below it from VASP's cells would change by as much against VASP's own.", "DD-RSH-CAM's share of exact exchange comes from the electronic permittivity in r²SCAN, and wasn't made self-consistent. Fitted to the screening in the random-phase approximation on r²SCAN's bands, its inverse range is 1.43 Å⁻¹.", "The search can still miss a lower structure. In 91 settled defects of a random sample, twelve further random starting structures at each charge that they held lowered the least energy at some Fermi level by over 0.1 eV in 11, in r²SCAN's first supercell. The median of those falls was 0.4 eV (17% of the gap), and the largest 1.9 eV. Counting unstable charges too, 27 of 424 states fell by over 0.1 eV. This record's values include no such further random structures.", "To scale any error here, 0.1 eV is 3% of this crystal's gap in HSE06. The tests and other runs of ours that the methods' notes cite mostly used earlier builds of the programs."], "on r²SCAN": ["Aligned by the mean electrostatic potential, HSE06's valence-band top lies 0.70 eV below r²SCAN's, and its conduction-band bottom 0.39 eV above r²SCAN's, whose gap is 2.24 eV with the supercell's settings. Unless it is said below, a deep level stays put while those edges move, so its depth changes by that edge's shift.", "With r²SCAN, VASP also relaxed the states that are stable or nearly so in a larger supercell, of 130 atoms whose images lie 12.4 Å apart, and corrected them likewise. That changed their energies by −0.20 eV at +1, −0.14 eV at 0 with the hole trapped and −0.10 eV at −1. The results include those changes, while the structures and the relaxation that follows a capture are the first cell's. Any other charge takes the change of the nearest one that was repeated without a trapped carrier. Counting from the valence-band top, the first cell alone gave (+1/−1) at 0.34 eV.", "The level (+1/−1) takes more than one electron at once (negative U), and there the charge 0 lies 0.13 eV higher with its hole self-trapped (and its self-interaction taken out).", "At a charge of −1, it has 6 O at 2.08 Å, where Ti had 6 O at 1.95 Å.", "The following capture's numbers are only for information, and aren't settled, since one of its two states is never stable. At a charge of 0 the defect can capture an electron from the conduction-band bottom, which frees 3.07 eV. The atoms then move, by 2.3 amu^½ Å in mass-weighted distance, and give 0.99 eV to phonons, so the emission peaks at 2.07 eV. Of that relaxation, 0.35 eV is the correction for the cell's size, mostly for the ions' polarisation beyond it. The motion and its forces are only those within the cell. By the forces that set off that motion, the phonons' mean energy is 59 meV, and so the Huang–Rhys factor is 17. That makes the band 0.57 eV wide at half its height in the cold, and 0.63 eV at 300 K. The two states' parabolas cross 1.1 eV up, which is the classical barrier to capture without light. Any error in HSE06's gap passes into these energies. This capture is at the level (0/−1), 0.26 eV above the valence-band top and 3.07 eV below the conduction-band bottom. That isn't among the levels above, since the state at a charge of 0 misses being stable by 0.13 eV where it comes nearest. In that state the hole traps itself. 52% of its orbital is on one O, with 28% in all on two more O nearby. The first O's 2 bonds to Ti, of 1.96 Å, lengthen by between 0.08 and 0.11 Å, and its 4 bonds to Sr, of 2.56 to 2.96 Å, change by between −0.06 and +0.07 Å.", "With the Fermi level at the valence-band top, the formation energy is 1.88 eV at a charge of 0. By these runs that charge is never stable.", "O₂ is taken as no richer than at 1000 K and 1 bar, and all else is at 0 K. With the Fermi level less than 1.19 eV below the conduction-band bottom its energy is below zero, so it would form until it had pushed the Fermi level back.", "The level (+1/−1) lies inside r²SCAN's own valence band, and would leave the gap if it moved with that edge to HSE06's. In such a compound of Ti, HSE06's gap may be too wide as well as too narrow, and the levels' depths err with it. The edges' error also passes into the formation energies of charged states, and of those with a shallow or localised carrier.", "At a charge of +1, some of the holes are in a bond between the host's own O atoms. In r²SCAN the lowest such bond that we found in the perfect crystal, calculated likewise, has its own level (+2/0) 0.34 eV above the valence-band top. The defect's state in r²SCAN lies only 0.12 eV lower than it would with such holes in such bonds far away, so the level (+1/−1) is nearly the host's own.", "The chemical potentials rest on energies at 0 K in r²SCAN, by our DFT code, of the elements, the host and any competing phases, each relaxed within its symmetry and searched for lower magnetic states in small cells. Those phases were picked from lists of known and predicted crystals by earlier calculations and learned potentials' estimates, so one may have been missed. Unmeasured cells that seem to be only the host with a little of the guest weren't counted.", "Between the charges +1 and −1 this In's Bader charge changes by only 0.03 e, so the carriers that make that difference probably lie mostly on the host's atoms."], "on HSE06": ["Our DFT code then relaxed the perfect cell and three of the defect's structures in HSE06, on the same lattice. The perfect cell's atoms hardly moved. The valence-band top is the perfect cell's highest level, moved by HSE06's step from its k-point to the true top, and the gap of 3.3 eV is HSE06's by our DFT code.", "At each structure's end our DFT code searched for a lower electronic state, with the net spin free. The atoms were held in that search, so it can miss a state that is lower only once they have moved. For the states that count it found none more than 0.03 eV lower.", "With r²SCAN, VASP also relaxed the states that are stable or nearly so in a larger supercell, of 130 atoms whose images lie 12.4 Å apart, and corrected them likewise. That changed their energies by −0.20 eV at +1, −0.14 eV at 0 and −0.10 eV at −1. HSE06 wasn't run in that cell, and its energies at those charges are given the same changes. Any other charge takes the change of the nearest one that was repeated without a trapped carrier. Where its own hole is spread and not trapped, that state takes the change of the one without it.", "As the Fermi level rises through the gap, the defect's charge goes from +1 to −1. (+1/−1) lies 0.52 eV above the valence-band top and 2.81 eV below the conduction-band bottom. It takes more than one electron at once (negative U), and there the charge 0 lies 0.33 eV higher.", "Counting from the valence-band top, the study from r²SCAN's energies, in the same gap, has (+1/−1) at 0.40 eV.", "At a charge of −1, it has 6 O at 2.08 Å, where Ti had 6 O at 1.95 Å.", "The defect's own relaxation in HSE06 gained 0.10 eV at +1, 0.05 eV at 0 and 0.04 eV at −1.", "The following capture's numbers are only for information, and aren't settled, since one of its two states isn't counted as stable. At a charge of 0 the defect can capture an electron from the conduction-band bottom, which frees 3.14 eV. Of that relaxation, 0.31 eV is the correction for the cell's size, mostly for the ions' polarisation beyond it. The motion and its forces are only those within the cell. By the forces that set off that motion, the phonons' mean energy is 59 meV, and so the Huang–Rhys factor is 19. That makes the band 0.61 eV wide at half its height in the cold, and 0.68 eV at 300 K. The two states' parabolas cross 0.89 eV up, which is the classical barrier to capture without light. Any error in HSE06's gap passes into these energies. This capture is at the level (0/−1), 0.19 eV above the valence-band top and 3.14 eV below the conduction-band bottom. That isn't among the levels above, since the state at a charge of 0 misses being stable by 0.33 eV where it comes nearest. In that state, with one unpaired electron and 60% of the atoms' spin on one O, it has 6 O at 2.07 to 2.13 Å, where Ti had 6 O at 1.95 Å.", "In such a compound of Ti, HSE06's gap may be too wide as well as too narrow, and the levels' depths err with it.", "At a charge of +1, some of the holes are in a bond between the host's own O atoms. In HSE06 the lowest such bond that we found in the perfect crystal, calculated likewise, has its own level (+2/0) 0.53 eV above the valence-band top. The defect's state in HSE06 lies about as low as it would with such holes in such bonds far away, so the level (+1/−1) is nearly the host's own."], "on DD-RSH-CAM": ["Our DFT code then relaxed the perfect cell and three of the defect's structures in DD-RSH-CAM, on the same lattice. The perfect cell's atoms hardly moved. The valence-band top is the perfect cell's highest level, moved by DD-RSH-CAM's step from its k-point to the true top, and the gap of 4.3 eV is DD-RSH-CAM's by our DFT code. DD-RSH-CAM's share of exact exchange falls from 100% at short range to 18% at long range, which is the inverse of the crystal's electronic permittivity, and is half way between at 0.3 Å. Where a band edge is made of d levels whose shell isn't full, DD-RSH-CAM's gap can be far too wide: by 1 to 3 eV in the monoxides from MnO to NiO (Liu et al., 2020, J. Phys.: Condens. Matter 32, 015502). In our tests it is 0.7 eV too wide in TiO₂, whose shell is empty, and in LiCoO₂, whose cobalt has no moment, it is 6.5 eV where HSE06 gives 4.2.", "At each structure's end our DFT code searched for a lower electronic state, with the net spin free. The atoms were held in that search, so it can miss a state that is lower only once they have moved. For the states that count it found none more than 0.03 eV lower.", "With r²SCAN, VASP also relaxed the states that are stable or nearly so in a larger supercell, of 130 atoms whose images lie 12.4 Å apart, and corrected them likewise. That changed their energies by −0.20 eV at +1, −0.14 eV at 0 and −0.10 eV at −1. DD-RSH-CAM wasn't run in that cell, and its energies at those charges are given the same changes. Any other charge takes the change of the nearest one that was repeated without a trapped carrier. Where its own hole is spread and not trapped, that state takes the change of the one without it.", "As the Fermi level rises through the gap, the defect's charge goes from +1 to −1. (+1/−1) lies 1.03 eV above the valence-band top and 3.24 eV below the conduction-band bottom. It takes more than one electron at once (negative U), and there the charge 0 lies 0.20 eV higher.", "Counting from the valence-band top, the study from r²SCAN's energies, in HSE06's gap of 3.3 eV, has (+1/−1) at 0.40 eV. That puts (+1/−1) 2.93 eV below HSE06's conduction-band bottom.", "At a charge of −1, it has 6 O at 2.09 Å, where Ti had 6 O at 1.95 Å.", "The defect's own relaxation in DD-RSH-CAM gained 0.18 eV at +1, 0.14 eV at 0 and 0.10 eV at −1.", "The following capture's numbers are only for information, and aren't settled, since one of its two states isn't counted as stable. At a charge of 0 the defect can capture an electron from the conduction-band bottom, which frees 3.43 eV. The atoms then move, by 2.5 amu^½ Å in mass-weighted distance, and give 1.28 eV to phonons, so the emission peaks at 2.15 eV. Of that relaxation, 0.30 eV is the correction for the cell's size, mostly for the ions' polarisation beyond it. The motion and its forces are only those within the cell. By the forces that set off that motion, the phonons' mean energy is 60 meV, and so the Huang–Rhys factor is 21. That makes the band 0.66 eV wide at half its height in the cold, and 0.72 eV at 300 K. The two states' parabolas cross 0.90 eV up, which is the classical barrier to capture without light. Any error in DD-RSH-CAM's gap passes into these energies. This capture is at the level (0/−1), 0.83 eV above the valence-band top and 3.43 eV below the conduction-band bottom. That isn't among the levels above, since the state at a charge of 0 misses being stable by 0.20 eV where it comes nearest. In that state, with one unpaired electron and 71% of the atoms' spin on one O, it has 6 O at 2.08 to 2.13 Å, where Ti had 6 O at 1.95 Å.", "At a charge of +1, some of the holes are in a bond between the host's own O atoms. In DD-RSH-CAM the lowest such bond that we found in the perfect crystal, calculated likewise, has its own level (+2/0) 1.04 eV above the valence-band top. The defect's state in DD-RSH-CAM lies about as low as it would with such holes in such bonds far away, so the level (+1/−1) is nearly the host's own."]}, "run_times": ["HSE06 single point, with a search for lower states, in our DFT code, 2 runs (60 atoms): 77 to 207 s each on 8 vCPUs (AMD EPYC).", "HSE06 relaxation, with a search for lower states, in our DFT code, 4 runs (60 atoms): 83 to 2,143 s each on 8 vCPUs (AMD EPYC, Intel Xeon).", "HSE06 band edges of the host in our DFT code (5 atoms): 6 s on 16 vCPUs (AMD EPYC).", "DD-RSH-CAM single point, with a search for lower states, in our DFT code, 2 runs (60 atoms): 146 to 386 s each on 8 vCPUs (AMD EPYC).", "DD-RSH-CAM relaxation, with a search for lower states, in our DFT code, 4 runs (60 atoms): 120 to 970 s each on 8 vCPUs (AMD EPYC, Intel Xeon).", "DD-RSH-CAM band edges of the host in our DFT code (5 atoms): 7 s on 16 vCPUs (AMD EPYC).", "HSE06 single point of a reference in our DFT code, 2 runs (1 to 2 atoms): 26 to 37 s each on 8 vCPUs (AMD EPYC).", "r²SCAN single point, with a search for lower states, in our DFT code, 3 runs (60 atoms): 34 to 98 s each on 8 vCPUs (AMD EPYC, Intel Xeon).", "r²SCAN single point of a reference in our DFT code, 2 runs (1 to 2 atoms): 4 to 6 s each on 8 vCPUs (AMD EPYC)."]}